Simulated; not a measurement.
{"formula": "GaF3", "space_group": "R-3c", "property": "the gap and the moments in a hybrid functional", "method": {"name": "a hybrid functional, starting from the crystal as relaxed in r²SCAN", "program": "dft", "settings": {"hybrid": "r2SCAN0"}, "run_in": "r²SCAN0", "as_run": ["The DFT code calculated the crystal as relaxed in r²SCAN, with no atom moved, in r²SCAN0, which has 25% exact exchange at every range, with the rest of exchange and correlation from r²SCAN."], "in_general": "Bands and any moments are made self-consistent in the hybrid from the ground state's magnetic order, with atoms held and without spin–orbit coupling. The less a crystal screens, the more exact exchange it needs. In our tests against 125 nonmagnetic solids' measured gaps, HSE06 was mostly nearer where PBE0 gave under 5 eV, which averaged 0.5 too wide. PBE0 was nearer above. Beyond 6.5 eV both fell short. The DFT code gives the levels and the moments, and our own scripts find the band edges among them."}, "notes": ["The DFT code calculated the crystal as relaxed in r²SCAN, with no atom moved, in r²SCAN0, which has 25% exact exchange at every range, with the rest of exchange and correlation from r²SCAN."], "structure": {"cell": {"a": 4.937, "c": 13.103}, "sites": [["Ga", "6b", 0, 0, 0], ["F", "18e", 0.3807, 0, 0.25]], "relaxed_in": "r²SCAN", "starting_structure": "a measured one from the Crystallography Open Database"}, "values": {"band_gap_by_r²SCAN0_in_eV": 9.14}, "notes_on_the_results": {"notes": ["Band gap (r²SCAN0): 9.14 eV, indirect, from a point near k = (0.11, 0.11, 0) to Γ. At their nearest, the two edges' k-points lie 0.28 Å⁻¹ apart. The least direct gap is 9.17 eV, at Γ. r²SCAN's own gap is 6.22 eV, and its least direct gap is 6.24 eV. Here k is in the reciprocal axes of the conventional cell."]}, "run_times": {"this_calculation": ["r²SCAN0 single point with band energies (8 atoms, 4×4×4 k-mesh, bands at 2 k-points): 23 s on 16 vCPUs (Intel Xeon)."]}}